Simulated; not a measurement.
{"material": "Fm-3m Ir(110) on Im-3m W(110)", "family": "joints between two conductors", "design": {"substrate": "W", "film": "Ir", "fit": 1}, "method": "One abrupt interface between two stoichiometric slabs in vacuum, at 0 K, with the film strained to the substrate. Indices are on the axes of each space group's standard setting. Each crystal was relaxed beforehand in r²SCAN+rVV10 in VASP. The learned potential PET-MAD ranked its faces and endings, and with D3 chose the arrangement, and but for magnetic metals and some other magnets set the film's thinning and inner displacements and each slab's far face, which DFT holds as they are. r²SCAN+rVV10 in our DFT code (PAW, 480 eV, dipole correction) relaxed up to 6 Å on each side of the interface, and the same atoms of each slab alone, for up to three pairs of endings. The values are those of the pair with the highest work of separation less the cost of its two cuts, which is the potential's less what the bare slabs gain in DFT.", "check_against_measurements": {"summary": "The works were compared with published values for 30 pairs. The 6 pairs of solid elements, whose values rest on estimated surface energies, were 0.27 J/m² off (root mean square), but the 24 of a metal on a carbide, nitride or boride, mostly measured as liquid drops and then raised by 28% (the median by which the solid metals' calculated surface energies exceed their liquids' measured surface tensions), were 1.3 J/m² too high on average, and their differences hardly beat predicting none (1.15 against 1.26 J/m²). The work functions of 41 faces, nearly all of elements, were 0.31 eV off, and 0.11 eV too low on average. Works between other compounds, and the distance, are unchecked. About a fifth of the library was added after this comparison: most of its magnets, ordered alloys and semimetals, every crystal of over 24 atoms, and those with Pr, Nd or a noble gas.", "properties": {"work of separation": {"bar": "missed, with an error in a change of 1.18 J/m², against a bar of 0.45 and 1.44 for predicting no change", "least_change_taken_as_resolved": "1.45 J/m²"}, "contact potential": {"bar": "missed, with an error in a change of 0.41 eV, against a bar of 0.30 and 0.82 for predicting no change", "least_change_taken_as_resolved": "0.45 eV"}}}, "warnings": ["Nothing tests how far the two crystals would react in time, or whether this interface could be grown. Other faces, endings or oxygen contents can give very different values."], "substrate": {"formula": "W", "space_group": "Im-3m", "lattice_lengths_A": [3.159, 3.159, 3.159], "face": "(110)", "cells_in_the_ending": 1, "outer_planes_before_relaxing": "W, W at 2.2 Å", "bare_work_function_eV": 4.98}, "film": {"formula": "Ir", "space_group": "Fm-3m", "lattice_lengths_A": [3.833, 3.833, 3.833], "face": "(110)", "cells_in_the_ending": 1, "outer_planes_before_relaxing": "Ir, Ir at 1.4 Å, Ir at 2.7 Å", "note": "The lattice lengths are the unstrained crystal's, and the bare levels the strained film's.", "bare_work_function_eV": 5.0}, "fit": "2 cells of Ir(110) on 3 of W(110), with [1-10] along [1-1-1], in 21.2 Å² and 36 atoms; the film is strained by +0.9% and +0.9% in the plane and −0.3% along its normal", "values": {"work_of_separation_J_per_m2": 6.19, "shortest_distance_across_A": 2.53, "contact_potential_eV": 0.02}, "standard_errors": {}, "definitions": {"work_of_separation_J_per_m2": "The energy to part the interface into two relaxed slabs, with the film still strained.", "shortest_distance_across_A": "The shortest distance between an atom of the substrate and one of the film.", "contact_potential_eV": "The film's work function less the substrate's, on the bare faces that join."}, "search": ["the learned potential PET-MAD, with D3's dispersion, relaxed 32 placings, and has a work of separation of 6.13 J/m² for this one"], "other_endings": [], "bonding": "shortest distance across 2.53 Å (Ir–W, the film's atom first); contacts within 1.17 times their covalent radii and 0.7 Å of both atoms' shortest: Ir–W 28.3 per nm² at 2.53–2.76 Å", "structure": {"cell_A": [[2.736, 0.0, 0.0], [0.0, 7.738, 0.0], [0.0, 0.0, 38.4]], "symbols": "W W W W W W W W W W W W W W W W W W Ir Ir Ir Ir Ir Ir Ir Ir Ir Ir Ir Ir Ir Ir Ir Ir Ir Ir", "substrate_atoms": 18, "positions_from_the_learned_potential_A": [[0.91, 1.29, 7.31], [0.0, 0.0, 9.47], [0.91, 1.29, 11.69], [2.73, 7.73, 13.92], [0.91, 1.29, 16.12], [2.64, 0.01, 18.32], [0.0, 3.87, 7.31], [1.82, 2.58, 9.47], [0.0, 3.87, 11.69], [1.82, 2.59, 13.92], [0.02, 3.88, 16.18], [1.91, 2.57, 18.32], [1.82, 6.45, 7.31], [0.91, 5.16, 9.47], [1.82, 6.45, 11.69], [0.91, 5.16, 13.94], [1.8, 6.44, 16.18], [0.91, 5.16, 18.49], [0.91, 3.23, 31.09], [2.28, 1.3, 29.91], [0.91, 3.23, 28.51], [2.28, 1.3, 27.14], [0.91, 3.23, 25.82], [2.28, 1.3, 24.45], [0.93, 3.23, 23.1], [2.28, 1.3, 21.74], [0.77, 3.23, 20.47], [0.91, 7.1, 31.09], [2.28, 5.17, 29.91], [0.91, 7.1, 28.51], [2.28, 5.17, 27.14], [0.91, 7.1, 25.82], [2.28, 5.17, 24.46], [0.89, 7.1, 23.11], [2.28, 5.17, 21.74], [1.05, 7.1, 20.47]], "relaxed_positions_A": [[0.91, 1.29, 7.31], [0.0, 0.0, 9.47], [0.91, 1.29, 11.69], [2.74, 7.73, 13.92], [0.91, 1.29, 16.11], [2.63, 0.02, 18.32], [0.0, 3.87, 7.31], [1.82, 2.58, 9.47], [0.0, 3.87, 11.69], [1.82, 2.59, 13.92], [0.02, 3.88, 16.18], [1.93, 2.56, 18.32], [1.82, 6.45, 7.31], [0.91, 5.16, 9.47], [1.82, 6.45, 11.69], [0.91, 5.16, 13.93], [1.8, 6.44, 16.18], [0.91, 5.16, 18.5], [0.91, 3.23, 31.1], [2.28, 1.3, 29.92], [0.91, 3.23, 28.52], [2.28, 1.3, 27.15], [0.91, 3.23, 25.83], [2.28, 1.3, 24.45], [0.93, 3.23, 23.11], [2.28, 1.3, 21.74], [0.78, 3.25, 20.46], [0.91, 7.1, 31.1], [2.28, 5.16, 29.92], [0.91, 7.1, 28.52], [2.28, 5.16, 27.15], [0.91, 7.1, 25.83], [2.28, 5.16, 24.46], [0.89, 7.1, 23.11], [2.28, 5.17, 21.77], [1.04, 7.08, 20.46]], "largest_force_eV_per_A": 0.051}, "run_times": ["structure search with the learned potential PET-MAD and D3 (36 atoms): 103 s on 16 vCPUs (AMD EPYC).", "r²SCAN+rVV10 relaxation of a slab in our DFT code, 3 runs (18 to 36 atoms): 16 to 46 s each on 16 vCPUs (AMD EPYC).", "r²SCAN+rVV10 single point of a slab in our DFT code, 3 runs (18 to 36 atoms): 13 to 50 s each on 16 vCPUs (AMD EPYC)."]}